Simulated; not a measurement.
{"series": "Al(CH3CH(CH2)CH3)3Br* → Al(CH3CH(CH2)CH3)3* + Br* (CH3CH(CH2)CH3 is isobutyl, C4H9), on the clean faces of conductors", "what_changes": "the face", "about": "These values are gathered from the members' own records, and the series may have further members that aren't given here. A pair of members is compared in the methods that have both. The methods disagree on it if two put it in opposite orders, each by more than any stated margin, and it's otherwise too close to tell if one is within that margin. Signs are counted likewise. A percentage is null where the mean size is within the margin. Agreement between methods doesn't show that they're right.", "quantities": [{"quantity": "the reaction's energy, in eV", "methods_and_checks": ["Plane-wave PAW DFT. rev-vdW-DF2 made the structures and vibrations, from starts that learned potentials proposed, and r²SCAN+rVV10, optB88-vdW and RPBE are single points on those structures. optB88-vdW is close kin to rev-vdW-DF2, so their agreement shows little, and RPBE has no dispersion, so it binds large fragments too weakly. A star marks what is adsorbed. Each fragment is alone in its cell on a clean face, where a film that grows is crowded and rough. Energies are electronic, with no zero-point energy unless they say so. Against 9 binding energies of H, O and small molecules on Ru, Rh and Ir, derived from measurements, the mean absolute error was 0.33 eV (29% of the mean size) in rev-vdW-DF2, 0.49 (43%) in r²SCAN+rVV10, 0.33 (29%) in optB88-vdW and 0.29 (25%) in RPBE. In rev-vdW-DF2, all of them were too strong. RPBE's error is mostly that of NH₃ and two alkanes, which it binds too weakly or not at all. In rev-vdW-DF2, 7 differences between them of over 0.2 eV (0.61 on average) were 25% off, and 100% had the right sign. So rev-vdW-DF2 missed our pass mark (0.2 eV and 25%, with differences under 50% off and 85% right in sign). Trends between faces are barely tested. No measured case had a halogen, a precursor or a large ligand, or was on Mo or a compound. In all 26 whole reactions that were checked against tabulated enthalpies (of metal halides, carbonyls and RuO₄), all four methods put the way from the gaseous precursor to the film too far uphill, by a mean 1.6 to 1.9 eV a molecule (47% to 57% of the mean size). Their spread doesn't show this error, and how it's shared among the steps is unknown."], "members": [{"member": "Al₃Sc(111)", "rev-vdW-DF2": -0.36, "r²SCAN+rVV10": -0.38, "optB88-vdW": -0.28, "RPBE": -0.37}, {"member": "Al₃Ta(110)", "rev-vdW-DF2": -0.01, "r²SCAN+rVV10": -0.07, "optB88-vdW": 0.12, "RPBE": 0.27}, {"member": "Al₃Ti(110)", "rev-vdW-DF2": 0.0, "r²SCAN+rVV10": -0.05, "optB88-vdW": 0.11, "RPBE": 0.24}, {"member": "γ-TiAl(110)", "rev-vdW-DF2": 0.11, "r²SCAN+rVV10": 0.0, "optB88-vdW": 0.26, "RPBE": 0.39}], "agreement": {"margin": 0.05, "all methods but RPBE": {"on_each_member's_sign": {"agree": 1, "disagree": 1, "too_close_to_tell": 2}, "on_each_pair's_order": {"agree": 4, "disagree": 0, "too_close_to_tell": 2}}, "all methods": {"on_each_member's_sign": {"agree": 1, "disagree": 1, "too_close_to_tell": 2}, "on_each_pair's_order": {"agree": 4, "disagree": 0, "too_close_to_tell": 2}}, "r²SCAN+rVV10 against rev-vdW-DF2": {"on_each_member's_sign": {"agree": 1, "disagree": 0, "too_close_to_tell": 3}, "on_each_pair's_order": {"agree": 4, "disagree": 0, "too_close_to_tell": 2}, "mean_difference": -0.06, "mean_absolute_difference_as_percent_of_the_mean_size": 50.0, "mean_absolute_difference_in_changes_between_members_as_percent_of_their_mean_size": 19.7}, "optB88-vdW against rev-vdW-DF2": {"on_each_member's_sign": {"agree": 2, "disagree": 0, "too_close_to_tell": 2}, "on_each_pair's_order": {"agree": 5, "disagree": 0, "too_close_to_tell": 1}, "mean_difference": 0.117, "mean_absolute_difference_as_percent_of_the_mean_size": 97.9, "mean_absolute_difference_in_changes_between_members_as_percent_of_their_mean_size": 16.2}, "RPBE against rev-vdW-DF2": {"on_each_member's_sign": {"agree": 2, "disagree": 0, "too_close_to_tell": 2}, "on_each_pair's_order": {"agree": 5, "disagree": 0, "too_close_to_tell": 1}, "mean_difference": 0.198, "mean_absolute_difference_as_percent_of_the_mean_size": 168.8, "mean_absolute_difference_in_changes_between_members_as_percent_of_their_mean_size": 64.1}}}, {"quantity": "the barrier, as the rise from the reactants to the highest of them, the top and the products, in eV", "methods_and_checks": ["Plane-wave PAW DFT. rev-vdW-DF2 made the structures and vibrations, from starts that learned potentials proposed, and r²SCAN+rVV10, optB88-vdW and RPBE are single points on those structures. optB88-vdW is close kin to rev-vdW-DF2, so their agreement shows little, and RPBE has no dispersion, so it binds large fragments too weakly. A star marks what is adsorbed. Each fragment is alone in its cell on a clean face, where a film that grows is crowded and rough. Energies are electronic, with no zero-point energy unless they say so. Against 15 barriers of small molecules on Ru, Rh, Ir and NiAl, derived from measurements (three are those of functionals that match molecular beams, one of them RPBE), the mean absolute error was 0.41 eV (46% of the mean size) in rev-vdW-DF2, 0.50 (55%) in r²SCAN+rVV10, 0.35 (39%) in optB88-vdW and 0.16 (18%) in RPBE. On average rev-vdW-DF2 put the 7 from the gas 0.56 eV (77%) too low, the 5 splittings on the surface 0.29 eV (31%) too low and the 3 recombinations 0.28 eV (22%) too high. In rev-vdW-DF2, 29 differences between them of over 0.2 eV (0.87 on average) were 58% off, and 86% had the right sign. So rev-vdW-DF2 missed our pass mark (0.2 eV and 25%, with differences under 50% off and 85% right in sign). RPBE met it. Trends between faces are barely tested. No measured case had a halogen, a precursor or a large ligand, or was on Mo or a silicide. In all 26 whole reactions that were checked against tabulated enthalpies (of metal halides, carbonyls and RuO₄), all four methods put the way from the gaseous precursor to the film too far uphill, by a mean 1.6 to 1.9 eV a molecule (47% to 57% of the mean size). Their spread doesn't show this error, and how it's shared among the steps is unknown."], "members": [{"member": "Al₃Sc(111)", "note": "On the lowest proposed path DFT couldn't converge this step's saddle, so the barrier is only an estimate, which may be too high or too low.", "optB88-vdW": 0.37, "RPBE": 0.04}, {"member": "Al₃Ta(110)", "rev-vdW-DF2": 0.43, "r²SCAN+rVV10": 0.46, "optB88-vdW": 0.41, "RPBE": 0.33}, {"member": "Al₃Ti(110)", "r²SCAN+rVV10": 0.56, "optB88-vdW": 0.46, "RPBE": 0.38}, {"member": "D0₂₃-ZrAl₃(110)", "note": "In DFT a rough band between a minimum of the reactants and one of the products showed no saddle above both, so the top is the highest minimum on it.", "rev-vdW-DF2": 0.19, "r²SCAN+rVV10": 0.27, "optB88-vdW": 0.2, "RPBE": 0.07}, {"member": "γ-TiAl(110)", "note": "On the lowest proposed path DFT couldn't converge this step's saddle, so the barrier is only an estimate, which may be too high or too low.", "rev-vdW-DF2": 0.38, "r²SCAN+rVV10": 0.46, "optB88-vdW": 0.37, "RPBE": 0.39}]}]}